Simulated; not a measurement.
{"formula": "InTiNbO6", "space_group": "P-31c", "property": "effective masses", "method": {"name": "r²SCAN without spin–orbit coupling or phonons, as the bare bands' conductivity masses, averaged over each edge's carriers at 300 K", "program": "The DFT code and BoltzTraP2 26.3.1", "known_error": "In our tests against HSE06 with spin–orbit coupling, r²SCAN's mean masses were 8% off for the electrons of 12 semiconductors and 13% off for the holes of nine, which were mostly too light."}, "notes": ["A carrier's mass is the harmonic mean over directions.", "The distance to the next band is the least at one k-point, among the states within 0.1 eV of the edge.", "Coordinates of k are in the reciprocal axes of the conventional cell.", "The remaining notes are on the crystal's structure and ground state.", "In a wide-gap oxide of Ti, V, Nb, Ta, Mo or W, the gap in r²SCAN is typically 0 to 15% below the measured edge of absorption, by our tests."], "values": {"electron_mass_mₑ": 1.0, "electron_masses_by_direction_mₑ": {"in the ab plane": 0.99, "along c": 1.2}, "electron_density_of_states_mass_mₑ": 1.6, "effective_density_of_conduction_states_at_300_K_per_cm3": 5e+19, "conduction_bottom_at": "near k = (0.34, 0.31, 0.49)", "distance_to_the_next_conduction_band_eV": 0.38, "hole_mass_mₑ": 2.2, "hole_masses_by_direction_mₑ": {"in the ab plane": 5.2, "along c": 1.0}, "hole_density_of_states_mass_mₑ": 8.6, "effective_density_of_valence_states_at_300_K_per_cm3": 6.3e+20, "valence_top_at": "near k = (0.17, 0.08, 0)", "distance_to_the_next_valence_band_eV": 0.0}, "structure": {"cell": {"a": 5.138, "c": 9.151}, "sites": [["In", "2b", 0, 0, 0], ["Ti", "2c", "1/3", "2/3", 0.25], ["Nb", "2d", "2/3", "1/3", 0.25], ["O", "12i", 0.0037, 0.3544, 0.1351]], "relaxed_in": "r²SCAN", "starting_structure": "a calculated one from the Alexandria database"}, "ground_state": {"method": "r²SCAN", "program": "dft", "energy_above_hull_meV_per_atom": 43, "magnetic_order": "none"}, "run_times": {"this_property": ["r²SCAN single point with band energies, 2 runs (18 atoms, 48 k-points): 8 s (bands at 2 k-points) and 20 s (bands at 40 k-points) on 4 vCPUs (AMD EPYC).", "r²SCAN single point with band energies, 4 runs (18 atoms, 48 k-points): from 15 s (bands at 264 k-points) to 21 s (bands at 320 k-points) on 16 vCPUs (AMD EPYC), summing to 66 s.", "BoltzTraP2, band interpolation and Boltzmann transport (18 atoms, 10 bands, 512 irreducible k-points): 11 s on 4 vCPUs (AMD EPYC).", "Together these used 20 vCPU-minutes."]}}